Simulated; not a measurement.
{"material": "BaTiO₃/Ba₀.₅Sr₀.₅HfO₃ on Ba₀.₅Ca₀.₅HfO₃(001)", "family": "junctions of perovskite oxides", "design": {"substrate": "Ba0.5Ca0.5HfO3", "face": "001", "first": "BaTiO3", "second": "Ba0.5Sr0.5HfO3"}, "junction": "BaTiO₃/Ba₀.₅Sr₀.₅HfO₃ on Ba₀.₅Ca₀.₅HfO₃(001)", "structure": "perovskite", "substrate": "Ba₀.₅Ca₀.₅HfO₃", "face": "(001)", "method": {"program": "dft", "version": "0.2.0 for most permittivities and relaxations of superlattices", "settings": "PAW at 520 eV. Each layer is relaxed in r²SCAN as a strained bulk crystal. Its band edges are those of a dielectric-dependent hybrid, which is PBE0 with its share of exact exchange set once to the inverse of the layer's electronic permittivity in r²SCAN. r²SCAN adds the shifts from a finer k-mesh and from spin–orbit coupling. The potentials at the atoms of an r²SCAN superlattice line up the two layers, whose middles are held while the interfaces relax, and the barriers are the mean of its two interfaces'."}, "check_against_measurements": {"summary": "The barrier for holes was compared with five measured junctions (Schafranek et al., 2011; Treske et al., 2015; Baniecki et al., 2017; Kim et al., 2019; Hoffmann et al., 2026), which are too few for a verdict. Two of the five are photoemission values that their authors think 0.3 and 0.4 eV too small, and two more junctions were left out since laboratories disagree. Its mean error was 0.58 eV in a value, more than the measured values' mean size of 0.34 eV, and 0.43 eV in a change between two junctions, which beats predicting no change (0.73 eV) only through one of the five. Two barriers calculated as 1.1 eV were measured as 0.16 and 0.30 eV, and one calculated as −0.54 eV as 0.15 eV. HSE06, which hadn't been chosen beforehand, did better on the same five, with 0.37 eV in a value and 0.16 eV in a change. The barrier for electrons did worse than predicting no change, with a mean error of 1.2 eV on six junctions, whose values were derived from valence offsets and gaps, or from tunnelling fits that their authors call underestimates (Kim et al., 2017 and 2019; Cho et al., 2021). Alloys and the gaps are unchecked.", "properties": {"barrier for holes": {"bar": "missed, with too few cases, an error in a change of 0.43 eV, against a bar of 0.35 and 0.73 for predicting no change, and an error in a value of 0.58 eV, against a bar of 0.17", "least_change_taken_as_resolved": "0.75 eV"}}, "failed": {"barrier for electrons": "an error in a change of 0.83 eV, against a bar of 0.13 and 0.27 for predicting no change"}}, "warnings": "An alloy is one small ordered cell, the interfaces are undoped, and the atoms don't vibrate. Whether a layer could be grown, or would relax its strain, separate or take another structure, is untested. Each bulk layer keeps a centre of inversion, so a ferroelectric is calculated unpolarised. The superlattice's free planes can polarise. In five junctions with a titanate, barring their moves in the plane changed the r²SCAN line-up by up to 0.05 eV. Relaxed in the DFT code's r²SCAN, eleven alloys' lattice constants lay from 0.1% below to 0.8% above the interpolated ones, so an alloy's strains can be out by that much. Two B cations in equal amounts are in rock-salt order, whose gap may be far from a random alloy's. The layers share an AO plane at one interface and a BO₂ plane at the other, and the barriers are the mean of the two. Those planes leave no charge even where the cations' valences differ, so any electron gas is left out.", "definitions": "The barrier for electrons is the second layer's conduction edge less the first's, and that for holes is the first's valence edge less the second's. Of the four methods, the last is the result, and the only one that the check against measurements speaks of. The substrate only sets the lattice in the plane. Strain is positive under tension, against a lattice that in an alloy is interpolated linearly between calculated ones.", "barriers_from_the_first_layer_into_the_second_eV": {"r²SCAN": {"electrons": 2.023, "holes": 0.419}, "HSE06": {"electrons": 1.975, "holes": 0.413}, "dielectric-dependent hybrid": {"electrons": 2.213, "holes": 0.838}, "that hybrid with spin–orbit coupling": {"electrons": 2.128, "holes": 0.833}}, "calculated_alignment": "straddling (type I)", "layers": [{"material": "BaTiO₃", "is_an_ordered_model_of_an_alloy": false, "strains_along_the_cell_vectors_in_the_plane_percent": [2.21, 2.21], "principal_strains_in_the_plane_percent": [2.21, 2.21], "strain_along_the_growth_percent": -1.49, "mean_bonds_A": {"Ti–O": 2.017}, "mean_B_O_B_angles_degrees": {"in the plane": 180.0, "across the plane": 180.0}, "electronic_permittivity_r2scan": 6.09, "share_of_exact_exchange": 0.164, "orbitals_of_the_edges_r2scan": {"valence": {"O 2p": 0.998}, "conduction": {"Ti 3d": 1.0}}, "gap_eV": {"r²SCAN": 2.027, "HSE06": 3.079, "dielectric-dependent hybrid": 3.053, "that hybrid with spin–orbit coupling": 3.048}, "structure_before_relaxing_A": {"symbols": ["O", "O", "O", "O", "O", "O", "O", "O", "O", "O", "O", "O", "Ti", "Ti", "Ti", "Ti", "Ba", "Ba", "Ba", "Ba"], "cell": [[5.774, 0.0, 0.0], [0.0, 5.774, 0.0], [0.0, 0.0, 7.883788]], "positions": [[1.29915, 1.58785, -0.197117], [4.18615, 1.29915, 0.197117], [1.58785, 4.47485, -0.197117], [4.47485, 4.18615, 0.197117], [0.288668, 0.0, 1.970947], [2.598332, 2.887, 1.970947], [1.29915, 1.58785, 4.139011], [4.18615, 1.29915, 3.744777], [1.58785, 4.47485, 4.139011], [4.47485, 4.18615, 3.744777], [-0.288668, 0.0, 5.912841], [3.175668, 2.887, 5.912841], [0.0, 0.0, 0.0], [2.887, 2.887, 0.0], [0.0, 0.0, 3.941894], [2.887, 2.887, 3.941894], [2.887, 0.0, 1.970947], [0.0, 2.887, 1.970947], [2.887, 0.0, 5.912841], [0.0, 2.887, 5.912841]]}, "structure_after_relaxing_A": {"symbols": ["O", "O", "O", "O", "O", "O", "O", "O", "O", "O", "O", "O", "Ti", "Ti", "Ti", "Ti", "Ba", "Ba", "Ba", "Ba"], "cell": [[5.774, 0.0, 0.0], [0.0, 5.774, 0.0], [0.0, 0.0, 7.868694]], "positions": [[1.443568, 1.443536, 7.868512], [4.330568, 1.443464, 0.000181], [1.443432, 4.330536, 7.868512], [4.330432, 4.330464, 0.000181], [0.000257, -3.2e-05, 1.967173], [2.886743, 2.886968, 1.967173], [1.443568, 1.443536, 3.934528], [4.330568, 1.443464, 3.934165], [1.443432, 4.330536, 3.934528], [4.330432, 4.330464, 3.934165], [5.773743, 3.2e-05, 5.90152], [2.887257, 2.887032, 5.90152], [-0.0, 0.0, 0.0], [2.887, 2.887, 0.0], [-0.0, 0.0, 3.934347], [2.887, 2.887, 3.934347], [2.886988, -7e-06, 1.967173], [1.2e-05, 2.886993, 1.967173], [2.887012, 7e-06, 5.90152], [-1.2e-05, 2.887007, 5.90152]]}}, {"material": "Ba₀.₅Sr₀.₅HfO₃", "is_an_ordered_model_of_an_alloy": true, "strains_along_the_cell_vectors_in_the_plane_percent": [-1.2, -1.2], "principal_strains_in_the_plane_percent": [-1.2, -1.2], "strain_along_the_growth_percent": 1.34, "mean_bonds_A": {"Hf–O": 2.076}, "mean_B_O_B_angles_degrees": {"in the plane": 161.9, "across the plane": 180.0}, "electronic_permittivity_r2scan": 4.22, "share_of_exact_exchange": 0.237, "orbitals_of_the_edges_r2scan": {"valence": {"O 2p": 0.996}, "conduction": {"O 2p": 0.018, "Hf 5d": 0.981}}, "gap_eV": {"r²SCAN": 4.468, "HSE06": 5.468, "dielectric-dependent hybrid": 6.105, "that hybrid with spin–orbit coupling": 6.009}, "structure_before_relaxing_A": {"symbols": ["O", "O", "O", "O", "O", "O", "O", "O", "O", "O", "O", "O", "Hf", "Hf", "Hf", "Hf", "Ba", "Sr", "Ba", "Sr"], "cell": [[5.774, 0.0, 0.0], [0.0, 5.774, 0.0], [0.0, 0.0, 8.323967]], "positions": [[1.29915, 1.58785, -0.208116], [4.18615, 1.29915, 0.208116], [1.58785, 4.47485, -0.208116], [4.47485, 4.18615, 0.208116], [0.288677, 0.0, 2.080992], [2.598323, 2.887, 2.080992], [1.58785, 1.29915, 4.3701], [4.47485, 1.58785, 3.953868], [1.29915, 4.18615, 4.3701], [4.18615, 4.47485, 3.953868], [-0.288677, 0.0, 6.242975], [3.175677, 2.887, 6.242975], [0.0, 0.0, 0.0], [2.887, 2.887, 0.0], [0.0, 0.0, 4.161984], [2.887, 2.887, 4.161984], [2.887, 0.0, 2.080992], [0.0, 2.887, 2.080992], [2.887, 0.0, 6.242975], [0.0, 2.887, 6.242975]]}, "structure_after_relaxing_A": {"symbols": ["O", "O", "O", "O", "O", "O", "O", "O", "O", "O", "O", "O", "Hf", "Hf", "Hf", "Hf", "Ba", "Sr", "Ba", "Sr"], "cell": [[5.774, 0.0, 0.0], [0.0, 5.774, 0.0], [0.0, -8e-05, 8.374531]], "positions": [[1.194378, 1.692543, 8.373938], [4.120207, 1.233208, 0.000466], [1.653793, 4.540712, 8.374066], [4.579622, 4.081378, 0.000593], [0.000631, -2e-05, 2.093633], [2.885995, 2.88698, 2.093633], [1.653793, 1.233168, 4.187731], [4.579622, 1.692583, 4.186672], [1.194378, 4.081338, 4.187859], [4.120207, 4.540752, 4.1868], [5.773369, -6e-05, 6.280899], [2.888005, 2.88694, 6.280899], [0.0, 0.0, -0.0], [2.887, 2.887, -0.0], [0.0, -4e-05, 4.187266], [2.887, 2.88696, 4.187266], [2.887015, -2e-05, 2.093633], [0.000296, 2.88698, 2.093633], [2.886985, -6e-05, 6.280899], [-0.000296, 2.88694, 6.280899]]}}], "superlattice": {"thicknesses_A": {"Ba₀.₅Sr₀.₅HfO₃": 23.0, "BaTiO₃": 25.6}, "atoms_held": [1, 3, 6, 8, 11, 14, 17, 20, 23, 26, 29, 31, 34, 36, 39, 42, 45, 48, 51, 53, 56, 59, 63, 66, 70, 73, 76, 79, 82, 85, 89, 92, 95, 98, 102, 105, 108, 111, 115, 118], "structure_before_relaxing_A": {"symbols": ["O", "O", "O", "O", "O", "O", "O", "O", "O", "O", "O", "O", "O", "O", "O", "O", "O", "O", "O", "O", "O", "O", "O", "O", "O", "O", "O", "O", "O", "O", "O", "O", "O", "Hf", "Hf", "Hf", "Hf", "Hf", "Hf", "Hf", "Hf", "Hf", "Hf", "Hf", "Ba", "Ba", "Ba", "Sr", "Sr", "Sr", "Ba", "Ba", "Sr", "Sr", "Sr", "O", "O", "O", "O", "O", "O", "O", "O", "O", "O", "O", "O", "O", "O", "O", "O", "O", "O", "O", "O", "O", "O", "O", "O", "O", "O", "O", "O", "O", "O", "O", "O", "O", "O", "O", "O", "O", "O", "O", "Ti", "Ti", "Ti", "Ti", "Ti", "Ti", "Ti", "Ti", "Ti", "Ti", "Ti", "Ti", "Ti", "Ba", "Ba", "Ba", "Ba", "Ba", "Ba", "Ba", "Ba", "Ba", "Ba", "Ba", "Ba", "Ba"], "cell": [[5.774, 0.0, 0.0], [0.0, 5.774, 0.0], [0.0, -0.00022, 48.603216]], "positions": [[1.194378, 1.692403, 48.602622], [1.194378, 1.692543, 8.373938], [1.194378, 1.692463, 16.748469], [4.120207, 1.233128, 8.374997], [4.120207, 1.233048, 16.749528], [1.653793, 4.540572, 48.60275], [1.653793, 4.540712, 8.374066], [1.653793, 4.540632, 16.748597], [4.579622, 4.081298, 8.375124], [4.579622, 4.081218, 16.749655], [0.000631, 5.77398, 2.093633], [0.000631, 5.7739, 10.468164], [0.000631, 5.77382, 18.842695], [2.885995, 2.88698, 2.093633], [2.885995, 2.8869, 10.468164], [2.885995, 2.88682, 18.842695], [1.653793, 1.233168, 4.187731], [1.653793, 1.233088, 12.562262], [1.653793, 1.233008, 20.936793], [4.579622, 1.692583, 4.186672], [4.579622, 1.692503, 12.561203], [4.579622, 1.692423, 20.935734], [1.194378, 4.081338, 4.187859], [1.194378, 4.081258, 12.56239], [1.194378, 4.081178, 20.936921], [4.120207, 4.540752, 4.1868], [4.120207, 4.540672, 12.561331], [4.120207, 4.540592, 20.935862], [5.773369, 5.77394, 6.280899], [5.773369, 5.77386, 14.65543], [2.888005, 2.88694, 6.280899], [2.888005, 2.88686, 14.65543], [2.888005, 2.88678, 23.029961], [0.0, -0.0, -0.0], [0.0, 5.77392, 8.374531], [0.0, 5.77384, 16.749062], [2.887, 2.88692, 8.374531], [2.887, 2.88684, 16.749062], [0.0, 5.77396, 4.187266], [0.0, 5.77388, 12.561797], [0.0, 5.7738, 20.936328], [2.887, 2.88696, 4.187266], [2.887, 2.88688, 12.561797], [2.887, 2.8868, 20.936328], [2.887015, 5.77398, 2.093633], [2.887015, 5.7739, 10.468164], [2.887015, 5.77382, 18.842695], [0.000296, 2.88698, 2.093633], [0.000296, 2.8869, 10.468164], [0.000296, 2.88682, 18.842695], [2.886985, 5.77394, 6.280899], [2.886985, 5.77386, 14.65543], [5.773704, 2.88694, 6.280899], [5.773704, 2.88686, 14.65543], [5.773704, 2.88678, 23.029961], [1.443568, 1.443316, 24.996952], [1.443568, 1.443316, 32.865646], [1.443568, 1.443316, 40.73434], [4.330568, 1.443244, 24.997315], [4.330568, 1.443244, 32.866009], [4.330568, 1.443244, 40.734703], [4.330568, 1.443464, 0.000181], [1.443432, 4.330316, 24.996952], [1.443432, 4.330316, 32.865646], [1.443432, 4.330316, 40.73434], [4.330432, 4.330244, 24.997315], [4.330432, 4.330244, 32.866009], [4.330432, 4.330244, 40.734703], [4.330432, 4.330464, 0.000181], [0.000257, 5.773748, 26.964307], [0.000257, 5.773748, 34.833001], [0.000257, 5.773748, 42.701695], [2.886743, 2.886748, 26.964307], [2.886743, 2.886748, 34.833001], [2.886743, 2.886748, 42.701695], [1.443568, 1.443316, 28.931662], [1.443568, 1.443316, 36.800356], [1.443568, 1.443316, 44.66905], [4.330568, 1.443244, 28.931299], [4.330568, 1.443244, 36.799993], [4.330568, 1.443244, 44.668687], [1.443432, 4.330316, 28.931662], [1.443432, 4.330316, 36.800356], [1.443432, 4.330316, 44.66905], [4.330432, 4.330244, 28.931299], [4.330432, 4.330244, 36.799993], [4.330432, 4.330244, 44.668687], [5.773743, 5.773812, 23.02996], [5.773743, 5.773812, 30.898654], [5.773743, 5.773812, 38.767348], [5.773743, -0.000188, 46.636042], [2.887257, 2.886812, 30.898654], [2.887257, 2.886812, 38.767348], [2.887257, 2.886812, 46.636042], [0.0, 5.77378, 24.997134], [0.0, 5.77378, 32.865828], [0.0, 5.77378, 40.734522], [2.887, 2.88678, 24.997134], [2.887, 2.88678, 32.865828], [2.887, 2.88678, 40.734522], [2.887, 2.887, 0.0], [0.0, 5.77378, 28.931481], [0.0, 5.77378, 36.800175], [0.0, 5.77378, 44.668869], [2.887, 2.88678, 28.931481], [2.887, 2.88678, 36.800175], [2.887, 2.88678, 44.668869], [2.886988, 5.773773, 26.964307], [2.886988, 5.773773, 34.833001], [2.886988, 5.773773, 42.701695], [1.2e-05, 2.886773, 26.964307], [1.2e-05, 2.886773, 34.833001], [1.2e-05, 2.886773, 42.701695], [2.887012, 5.773787, 23.02996], [2.887012, 5.773787, 30.898654], [2.887012, 5.773787, 38.767348], [2.887012, 5.773787, 46.636042], [5.773988, 2.886787, 30.898654], [5.773988, 2.886787, 38.767348], [5.773988, 2.886787, 46.636042]]}, "structure_after_relaxing_A": {"symbols": ["O", "O", "O", "O", "O", "O", "O", "O", "O", "O", "O", "O", "O", "O", "O", "O", "O", "O", "O", "O", "O", "O", "O", "O", "O", "O", "O", "O", "O", "O", "O", "O", "O", "Hf", "Hf", "Hf", "Hf", "Hf", "Hf", "Hf", "Hf", "Hf", "Hf", "Hf", "Ba", "Ba", "Ba", "Sr", "Sr", "Sr", "Ba", "Ba", "Sr", "Sr", "Sr", "O", "O", "O", "O", "O", "O", "O", "O", "O", "O", "O", "O", "O", "O", "O", "O", "O", "O", "O", "O", "O", "O", "O", "O", "O", "O", "O", "O", "O", "O", "O", "O", "O", "O", "O", "O", "O", "O", "O", "Ti", "Ti", "Ti", "Ti", "Ti", "Ti", "Ti", "Ti", "Ti", "Ti", "Ti", "Ti", "Ti", "Ba", "Ba", "Ba", "Ba", "Ba", "Ba", "Ba", "Ba", "Ba", "Ba", "Ba", "Ba", "Ba"], "cell": [[5.774, 0.0, 0.0], [0.0, 5.774, 0.0], [0.0, -0.00022, 48.603216]], "positions": [[1.456343, 1.507791, 48.72014], [1.194378, 1.692543, 8.373938], [1.193842, 1.694204, 16.745618], [4.120207, 1.233128, 8.374997], [4.117351, 1.23117, 16.740103], [1.483329, 4.296668, 48.723676], [1.653793, 4.540712, 8.374066], [1.652764, 4.540401, 16.758247], [4.579622, 4.081298, 8.375124], [4.579887, 4.081981, 16.753881], [-0.003873, 5.793424, 2.138695], [0.000631, 5.7739, 10.468164], [-0.009114, 5.801564, 18.843394], [2.89299, 2.881502, 2.07449], [2.885995, 2.8869, 10.468164], [2.89921, 2.872869, 18.844269], [1.651865, 1.237356, 4.199539], [1.653793, 1.233088, 12.562262], [1.642852, 1.246957, 20.93621], [4.575761, 1.690594, 4.20245], [4.579622, 1.692503, 12.561203], [4.570137, 1.685388, 20.967049], [1.199429, 4.083817, 4.184929], [1.194378, 4.081258, 12.56239], [1.207809, 4.095996, 20.90685], [4.123593, 4.535241, 4.195977], [4.120207, 4.540672, 12.561331], [4.131171, 4.531746, 20.92036], [5.775462, 5.768884, 6.291471], [5.773369, 5.77386, 14.65543], [2.883393, 2.88975, 6.278901], [2.888005, 2.88686, 14.65543], [2.799501, 2.902203, 23.037292], [-0.000455, -0.01397, 0.092992], [0.0, 5.77392, 8.374531], [-0.001755, 5.775527, 16.74952], [2.887, 2.88692, 8.374531], [2.887409, 2.885815, 16.749493], [-7e-05, 5.773746, 4.211626], [0.0, 5.77388, 12.561797], [0.006538, 5.773486, 20.932695], [2.887433, 2.885839, 4.188194], [2.887, 2.88688, 12.561797], [2.896778, 2.888664, 20.932669], [2.885374, 5.768188, 2.08214], [2.887015, 5.7739, 10.468164], [2.885177, 5.773118, 18.846648], [-0.002475, 2.874039, 2.085524], [0.000296, 2.8869, 10.468164], [1.2e-05, 2.879366, 18.852105], [2.88781, 5.774203, 6.283416], [2.886985, 5.77386, 14.65543], [5.776299, 2.889346, 6.282647], [5.773704, 2.88686, 14.65543], [5.873422, 2.885663, 23.053419], [1.356041, 1.419292, 24.951481], [1.443568, 1.443316, 32.865646], [1.400673, 1.368078, 40.745111], [4.276219, 1.489059, 24.93801], [4.330568, 1.443244, 32.866009], [4.373336, 1.367714, 40.745383], [4.283378, 1.474641, 0.110463], [1.382158, 4.37161, 24.965627], [1.443432, 4.330316, 32.865646], [1.484344, 4.256893, 40.747112], [4.296484, 4.267888, 24.950659], [4.330432, 4.330244, 32.866009], [4.289401, 4.256712, 40.747513], [4.322553, 4.26411, 0.117084], [0.001295, 5.776442, 26.952053], [0.000257, 5.773748, 34.833001], [0.00032, 5.773089, 42.713792], [2.899658, 2.882524, 26.945588], [2.886743, 2.886748, 34.833001], [2.886964, 2.88309, 42.717197], [1.521878, 1.485575, 28.921411], [1.443568, 1.443316, 36.800356], [1.490027, 1.50843, 44.695287], [4.40568, 1.400427, 28.925417], [4.330568, 1.443244, 36.799993], [4.284813, 1.511246, 44.696313], [1.522279, 4.285101, 28.919109], [1.443432, 4.330316, 36.800356], [1.401706, 4.39273, 44.691188], [4.405175, 4.375616, 28.923213], [4.330432, 4.330244, 36.799993], [4.371344, 4.395953, 44.692494], [5.752572, 5.749896, 23.031862], [5.80258, 5.773231, 30.904168], [5.773743, 5.773812, 38.767348], [5.775973, 0.035745, 46.619123], [2.914223, 2.886677, 30.902397], [2.887257, 2.886812, 38.767348], [2.885166, 2.910896, 46.680492], [0.158919, 5.772787, 24.963442], [0.0, 5.77378, 32.865828], [6.8e-05, 5.923633, 40.740025], [3.058429, 2.891167, 24.962622], [2.887, 2.88678, 32.865828], [2.886699, 3.038266, 40.755105], [2.886705, 2.870236, 0.115251], [-0.154044, 5.775162, 28.91836], [0.0, 5.77378, 36.800175], [0.000389, 5.612313, 44.671085], [2.736965, 2.885893, 28.919707], [2.887, 2.88678, 36.800175], [2.885923, 2.729788, 44.712116], [2.889536, 5.775327, 26.953111], [2.886988, 5.773773, 34.833001], [2.887082, 5.77433, 42.713986], [0.008855, 2.886286, 26.949058], [1.2e-05, 2.886773, 34.833001], [-0.000441, 2.880206, 42.714707], [2.931869, 5.780661, 23.03963], [2.856866, 5.773401, 30.916132], [2.887012, 5.773787, 38.767348], [2.887105, 5.728735, 46.660106], [5.744798, 2.887109, 30.915328], [5.773988, 2.886787, 38.767348], [5.773308, 2.849244, 46.669271]]}}, "run_times": ["r²SCAN relaxation of a strained layer in the DFT code, 4 runs (20 atoms): 49 to 70 s each on 16 vCPUs (AMD EPYC, Intel Xeon).", "r²SCAN bands and permittivity of a strained layer in the DFT code, 2 runs (20 atoms): 76 to 167 s each on 16 vCPUs (AMD EPYC, Intel Xeon).", "r²SCAN, HSE06, dielectric-dependent hybrid and spin–orbit levels of a strained layer in the DFT code, 2 runs (20 atoms): 116 to 240 s each on 16 vCPUs (AMD EPYC, Intel Xeon).", "r²SCAN relaxation of the superlattice (120 atoms): 761 s on 16 vCPUs (Intel Xeon)."]}